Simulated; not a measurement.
{"formula": "WMo3", "space_group": "R-3m", "property": "pair of antisites", "of": {"defect": "Mo and W on each other's sites", "charge": 0}, "method": {"name": "r²SCAN supercell, relaxed in a fixed cell", "program": "dft", "known_error": "It wasn't checked against measurement; in our tests larger cells changed it by up to 0.52 eV, and may change it by more where the two atoms aren't neighbours or leave their sites."}, "notes": ["Two nearby atoms of unlike elements, from among Mo and W, were exchanged in a supercell of 48 atoms that repeats every 9.3 Å, and all atoms were relaxed in the fixed cell.", "The values leave out spin–orbit coupling."], "values": {"energy_to_exchange_two_nearby_atoms_eV": -0.01}, "structure": {"cell": {"a": 8.925, "c": 2.734}, "sites": [["W", "3a", 0, 0, 0], ["Mo", "9e", 0.5, 0, 0]], "relaxed_in": "r²SCAN", "starting_structure": "a calculated one from the Alexandria database"}, "ground_state": {"method": "r²SCAN", "program": "dft", "energy_above_hull_meV_per_atom": 4, "magnetic_order": "none"}, "notes_on_the_results": {"notes": ["The pair is Mo–W (2.73 Å), whose exchange takes −0.01 eV. Since that is below zero, the crystal is lower with some atoms exchanged than in this order.", "The mean distance to the atoms that were nearest to each site goes from 2.73 to 2.73 Å with W on Mo's site (1 W and 7 Mo) and from 2.73 to 2.73 Å with Mo on W's site (3 W and 5 Mo).", "A learned potential (PET-OMat) gave DFT its first guess, and found no other low minimum by pushing the atoms around this pair, leaving aside any in which it goes back."]}, "run_times": {"this_property": ["The learned potential PET-OMat, relaxations of a supercell with an antisite pair (48 atoms, 1 defect position): 14 s on 16 vCPUs (AMD EPYC).", "r²SCAN relaxation in a fixed cell, 2 runs (48 atoms, 3×3×3 k-mesh, 4 steps): 83 to 94 s each on 16 vCPUs (Intel Xeon).", "r²SCAN single point, 4 runs: from 40 s (4 atoms, 2,520 k-points) to 4.3 min (48 atoms, 210 k-points) on 16 vCPUs (Intel Xeon), summing to 9.1 min.", "r²SCAN single point (4 atoms, 324 k-points): 13 s on 4 vCPUs (Intel Xeon).", "Together these used 3.3 vCPU-hours.", "Its runs, timed or not, include those on the perfect crystal."]}}